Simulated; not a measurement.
{"formula": "KFe2Mo2O10H3", "space_group": "C2/m", "property": "altermagnetism and spin splitting", "method": {"name": "r²SCAN+U (U = 2.5 eV on Fe and 2.7 eV on Mo)", "program": "dft", "known_error": "Its classing of a given order agreed with a second analysis for all 137 antiferromagnets in our tests, and r²SCAN overstated the largest splitting by 40% in the one metal that we set against photoemission (Yang et al., arXiv:2405.12575)."}, "notes": ["These values belong to the calculated collinear order, which may well not be the real one, and another order would have others.", "A mean splitting is over a k-mesh with points where symmetry allows no splitting, which in our tests made it typically 5% too low, and can hide most of a small one.", "The remaining notes are on the crystal's structure and ground state.", "In our tests on oxides, the gap in r²SCAN with a U missed measured ones by 0.5 eV on average, and was about as often too wide as too narrow.", "r²SCAN+U can choose the wrong magnetic order, or give one to a crystal that really has none."], "caution": "Some of these results are doubtful; see the notes after them.", "values": {"is_altermagnet": true, "largest_spin_moment_within_a_sphere_μB": 3.44, "wave_type": "d", "mean_splitting_in_the_top_1_eV_of_filled_states_eV": 0.041, "mean_splitting_in_the_bottom_1_eV_of_empty_states_eV": 0.042, "largest_splitting_in_those_filled_states_eV": 0.108, "is_clearly_below_other_sorts_of_order": false, "best_other_order_less_best_altermagnet_meV_per_magnetic_atom": 0.0}, "structure": {"cell": {"a": 9.557, "b": 6.645, "c": 7.829, "beta": 116.21}, "sites": [["K", "2a", 0, 0, 0], ["Fe", "4f", 0.25, 0.25, 0.5], ["Mo", "4i", 0.4203, 0, 0.2182], ["O", "4i", 0.1423, 0, 0.5751], ["O", "4i", 0.2825, 0, 0.9817], ["O", "4i", 0.3189, 0, 0.366], ["O", "8j", 0.0395, 0.2832, 0.2634], ["H", "2c", 0, 0, 0.5], ["H", "4i", 0.177, 0, 0.7124]], "relaxed_in": "r²SCAN+U (U = 2.5 eV on Fe and 2.7 eV on Mo)", "starting_structure": "a calculated one from the Materials Cloud three-dimensional crystals database, as copied in the data set Massive Atomic Diversity"}, "ground_state": {"method": "r²SCAN+U", "program": "dft", "energy_above_hull_meV_per_atom": 14, "magnetic_order": "antiferromagnetic"}, "notes_on_the_results": {"notes": ["In the calculated order, spins are opposed in all of the Fe–Fe pairs at 3.32 Å and in all at 4.78 Å. The real crystal's pattern can be another.", "It is an altermagnet, of d-wave type. No translation or inversion takes one spin's atoms to the other's, but a twofold rotation does. So the two spins' bands are split, with a sign that changes across two surfaces through Γ. Of the orders that were searched, the best that isn't an altermagnet lies within 0.5 meV per Fe of it, which is too close to rank. That compares the best order of each sort on the structure and k-points of the search's rougher runs, and so leaves out what each gains by relaxing. The two oppose about the same shares of the near pairs of spins, so a list of orders by those shares may show them as one. An order that alternates from cell to cell is no altermagnet. For each of the 5 distinct ways to double the cell, the one that is most like this order was also run, with no atom moved from this order's own relaxed structure. The lowest of those, which alternates across the (001) planes, lies within 0.5 meV per Fe of it, which is too close to rank. The energy that is given for the best other order counts the lowest of the doubled cells too.", "The splittings leave out spin–orbit coupling, and are between each band and the same band of the other spin at its k-point. The largest splitting found in the top 1 eV of the filled states is 0.11 eV, between −0.13 and −0.02 eV from the valence top, at the zone-boundary point k = (0.5, 0.5, −0.5). Bands are paired in order of energy, which understates a splitting where they cross. Here k is in the reciprocal axes of the conventional cell."]}, "run_times": {"this_property": ["r²SCAN+U single point, 6 runs (spin-polarised): from 21 s (18 atoms, 96 k-points) to 93 s (36 atoms, 48 k-points) on 16 vCPUs (AMD EPYC), summing to 4.3 min."]}}